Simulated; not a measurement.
{"formula": "BaAgCu2F8", "space_group": "I-4", "property": "band gap", "method": {"name": "HSE06, without phonons or spin–orbit coupling", "program": "dft", "known_error": "In our tests HSE06 and r²SCAN disagreed on which magnets are half-metals, as on Co₂MnSi and Co₂FeSi, and we have no test of one spin's gap against measurement."}, "notes": ["HSE06 exaggerates a metal's splitting of the spins, and can make a half-metal of one that really has no such gap, or no moments.", "The calculation keeps the crystal's symmetry, so it could miss a gap that needs orbitals or charges to order, or atoms to pair.", "The remaining notes are on the crystal's structure and ground state.", "Without a U, r²SCAN can turn an insulating oxide or halide with moments into a metal.", "r²SCAN can give a metal moments that are too large, or that the real one lacks, and can choose the wrong order."], "caution": "The crystal's structure or ground state is in some doubt; see the notes after the results.", "values": {"band_gap_eV": 0.0, "gap_of_one_spin_eV": 2.71, "sizes_of_the_largest_moments_within_atomic_spheres_μB": {"Cu": 0.77, "Ag": 0.15}}, "structure": {"cell": {"a": 5.747, "c": 9.749}, "sites": [["Ag", "2a", 0, 0, 0], ["Ba", "2c", 0, 0.5, 0.25], ["Cu", "2b", 0, 0, 0.5], ["Cu", "2d", 0, 0.5, 0.75], ["F", "8g", 0.0613, 0.1957, 0.7601], ["F", "8g", 0.1495, 0.7097, 0.4857]], "relaxed_in": "r²SCAN", "starting_structure": "a calculated one from the Alexandria database"}, "ground_state": {"method": "r²SCAN", "program": "dft", "energy_above_hull_meV_per_atom": 95, "band_gap_eV": 0.0, "magnetic_order": "ferromagnetic", "kind_of_order_is_decided_in_this_method": false}, "notes_on_the_results": {"notes": ["The bands touch, cross or nearly do, so any gap is under 0.05 eV.", "The band edges aren't followed once the gap has closed, so how far the bands overlap or have crossed is unknown.", "It is a half-metal in HSE06: the minority spin has a gap of 2.71 eV, with the Fermi level about 1.0 eV above the gap's lower edge.", "In r²SCAN it is a half-metal too.", "The remaining notes are on the crystal's structure and ground state.", "The magnetic order is undecided, since the lowest states are too close to rank with confidence.", "The Cu ions lie on a symmetry axis and, by a rough count from the net moment, may have their d level partly filled, and no run started from a Jahn–Teller distortion that alternates from ion to ion. So r²SCAN could have missed a gap that needs such a distortion, or an order of the orbitals or charges."]}, "run_times": {"this_property": ["HSE06 single point with band energies, 4 runs (12 atoms, 5×5×5 k-mesh, spin-polarised): from 61 s to 87 s (both of those: bands at 13 k-points) on 16 vCPUs (AMD EPYC), summing to 5.2 min.", "PBEsol+U single point, 2 runs (12 atoms, 16 k-points, spin-polarised): 8 to 9 s each on 4 vCPUs (AMD EPYC).", "PBEsol+U search for the lowest filling of the orbitals (12 atoms, 16 k-points, spin-polarised, light settings): 21 s on 4 vCPUs (AMD EPYC).", "Together these used 86 vCPU-minutes."]}}